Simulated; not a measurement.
{"formula": "SrFe2Al10", "space_group": "Cmcm", "property": "orbital make-up of the electronic states", "method": {"name": "r²SCAN, with Löwdin's projections of the states", "program": "our DFT code", "known_error": "In our tests on 61 crystals, our DFT code and VASP agreed within 0.05 eV on a centre and 1 point on a share nine times in ten, but another choice of orbitals often changes a share by 10 to 60% of itself, and typically moves a centre by 0.1 eV, or by 0.3 for an early metal's d and 0.7 for a metal's p."}, "notes": ["Our DFT code projects the states on free atoms' orbitals, made orthogonal by Löwdin's method, and our own script averages over energy, so counts and shares are approximate.", "A shell's centre is the mean energy of the middle 80% of its filled states, over all its element's atoms, and its marks are the means around their 10% and 90% points. Its count includes its share of the bonds, so a formally empty shell has one too.", "Energies are from the Fermi level, and states are counted down to −12 eV, or −17 for Al 3p. A shell may have gaps between its marks, so its centre is a mean and needn't be a level. Weight in a distant band can pull a mark far out, and the centre too.", "Densities of states are of both spins, and are converged to about 5%, except beside narrow peaks and in dips. Those at the Fermi level are averaged over about 0.1 eV, so beside a steep edge they take in its tail.", "The rest of the states lies in shells that aren't named, such as most elements' outer s, or in no orbital, as between the atoms. Most metals' empty p shells aren't projected on, so their neighbours' counts and shares take in part of that weight.", "The empty d shell of Sr is projected on for the shares, and not for the counts.", "The d shell of Sr is wide enough to take in part of the neighbours' states, so its weight at the Fermi level can be too high.", "The remaining notes are on the crystal's structure and ground state.", "r²SCAN puts the magnetic metals Cr, Fe and Co too low in energy beside many of their compounds, so one that has been made can seem unstable, most of all where that element is among its competing phases.", "r²SCAN can give a metal moments that are too large, or that the real one lacks, and can choose the wrong order."], "structure": {"cell": {"a": 9.022, "b": 10.223, "c": 9.099}, "sites": [["Sr", "4c", 0, 0.1179, 0.25], ["Fe", "8d", 0.25, 0.25, 0], ["Al", "8e", 0.2319, 0, 0], ["Al", "8f", 0, 0.1699, 0.6], ["Al", "8f", 0, 0.3794, 0.0561], ["Al", "8g", 0.1489, 0.6236, 0.25], ["Al", "8g", 0.2321, 0.3588, 0.25]], "relaxed_in": "r²SCAN", "starting_structure": "a calculated one from the Alexandria database"}, "values": {"filled_shells": {"Fe 3d": {"electrons_per_atom": 7.1, "centre_eV": -1.95, "lower_mark_eV": -3.7, "upper_mark_eV": -0.6}, "Al 3p": {"electrons_per_atom": 2.2, "centre_eV": -3.89, "lower_mark_eV": -8.2, "upper_mark_eV": -0.9}}, "states_at_the_fermi_level_per_eV_per_atom": 0.31, "mean_states_per_eV_per_atom_in_ranges_from_the_fermi_level": {"−1.5 to 0 eV": 0.53, "−0.3 to 0 eV": 0.29, "0 to 0.3 eV": 0.31, "0 to 1.5 eV": 0.39}, "shares_at_the_fermi_level_percent": {"Fe 3d": 40, "Al 3p": 38, "Sr 4d": 5, "the rest": 17}, "states_at_the_fermi_level_per_eV_per_atom_of_its_element": {"Sr 4d": 0.2, "Fe 3d": 0.82, "Al 3p": 0.15}}, "ground_state": {"method": "r²SCAN", "program": "our DFT code", "energy_above_hull_meV_per_atom": 33, "magnetic_order": "antiferromagnetic"}, "notes_on_the_results": {"notes": ["Within 1.5 eV of the Fermi level the density of states, per eV and atom and averaged over about 0.1 eV, is highest (0.73) at −0.90 eV. Within 1.5 eV of the Fermi level it is lowest (0.28) at +0.35 eV."]}, "run_times": {"this_property": ["Our DFT code, r²SCAN single point with density of states, 2 runs (26 atoms, 144 k-points, 800-point k-mesh for the density of states, spin-polarised): 2.9 min each on 16 vCPUs (AMD EPYC).", "Of these, the runs added for the analysis of the shells (methods run: r²SCAN) used 46 vCPU-minutes.", "Of these, the runs added for the analysis of the Fermi level (methods run: r²SCAN) used 46 vCPU-minutes.", "A calculation may also rest on runs that weren't added for it."]}}